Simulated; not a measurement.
{"formula": "Gd6NiCl10", "space_group": "P-1", "property": "refractive index and optical absorption", "method": {"name": "r²SCAN+rVV10 by independent particles, moved to HSE06's gap, without excitons, local fields, phonons or spin–orbit coupling", "program": "dft", "known_error": "We have no test on magnets, and in our tests on 54 other crystals with direct gaps over 1.2 eV, it missed the refractive index measured below the gap by 3% on average."}, "notes": ["In a magnet one shift for all transitions is crude, and those within an ion's own shell, which colour many such crystals, are missing. r²SCAN+rVV10 misplaces the f levels of Gd, so the transitions from or to them are unreliable.", "The onsets share the error of HSE06's gap. In our tests on eight compounds of Cr, Fe, Co or Ni without moments, HSE06's gap was always wider than the measured one, by 0.5 to 2.3 eV, about as much as it lay above plain r²SCAN's.", "Coordinates of k are in the reciprocal axes of the conventional cell.", "The remaining notes are on the crystal's structure and ground state.", "r²SCAN+rVV10 can choose the wrong magnetic order, or give one to a crystal that really has none."], "caution": "Some of these results are doubtful; see the notes after them.", "structure": {"cell": {"a": 7.04, "b": 8.78, "c": 8.751, "alpha": 110.89, "beta": 97.14, "gamma": 107.52}, "sites": [["Gd", "2i", 0.0158, 0.6828, 0.8878], ["Gd", "2i", 0.1325, 0.0458, 0.7484], ["Gd", "2i", 0.3782, 0.1525, 0.1992], ["Ni", "1a", 0, 0, 0], ["Cl", "2i", 0.0949, 0.3699, 0.834], ["Cl", "2i", 0.1922, 0.7276, 0.6318], ["Cl", "2i", 0.2603, 0.0751, 0.4598], ["Cl", "2i", 0.3844, 0.4802, 0.2842], ["Cl", "2i", 0.4445, 0.8248, 0.0764]], "relaxed_in": "r²SCAN+rVV10", "starting_structure": "a guess, made by putting other elements into another crystal's structure, and relaxing or resizing it with learned potentials"}, "values": {"refractive_index_at_long_wavelengths": 2.65, "electronic_permittivity": 7.01, "refractive_index_at_589_nm": 1.36, "refractive_index_at_589_nm_by_polarisation": {"at 24° from c": 1.22, "at 30° from a": 1.36, "at 54° from b": 1.54}, "birefringence_at_long_wavelengths": 0.238, "birefringence_at_589_nm": 0.322, "abbe_number": null, "onset_of_direct_absorption_at_1_per_μm_eV": 1.04, "onset_above_band_gap_eV": 0.15, "onset_of_direct_absorption_at_10_per_μm_eV": 1.21, "direct_absorption_at_589_nm_per_μm": 12, "efficiency_of_an_ideal_solar_cell_0.5_μm_thick_by_direct_absorption_percent": 25.3}, "ground_state": {"method": "r²SCAN+rVV10", "program": "dft", "energy_above_hull_meV_per_atom": 5, "magnetic_order": "antiferromagnetic"}, "notes_on_the_results": {"notes": ["Every transition is moved up by 0.34 eV, which makes the least direct gap 1.04 eV, as in HSE06. The band gap in HSE06 is 0.89 eV, and without phonons nothing is absorbed between the two.", "The transition across r²SCAN+rVV10's least direct gap, at the zone-boundary point k = (0.5, 0, 0), is weak: its Kane energy 2|p|²/m is 0.14 eV, as a mean over polarisations. No transition at that point up to 3.0 eV higher has a mean Kane energy of 1 eV.", "Some polarisation reaches 1 per μm at 1.04 eV, and at 1.14 eV all of them do, a spread of 0.10 eV. The first polarisation lies at 35° from c and the last at 48° from b, 81° apart.", "Up to 8 eV, the mean ε₂, smoothed by 0.1 eV, has peaks of 8.2 at 1.4 eV, 2.5 at 3.8 eV, 2.8 at 4.7 eV and 3.4 at 6.2 eV.", "Light of 589 nm lies above the direct gap, so the index there is the real part of a complex one, which we haven't tested and which can change fast with the wavelength. The mean index rises by 0.3393 from 656 to 486 nm, for an Abbe number of 1.1, which doesn't count, since the crystal absorbs at or near those wavelengths.", "Sunlight (AM1.5G) offers 52.1 mA/cm² above the band gap of 0.89 eV, of which a film 500 nm thick on a mirror, with no reflection at its front, absorbs 45.8 by direct transitions. With only the radiative loss of a perfect absorber with that gap, a film's efficiency would be 25.3%.", "If this gap lies between the filled and the empty d levels of Ni, HSE06 may overstate it, since in pyrite it sets such levels over 1 eV farther apart than GW does (Zhang and Jiang, 2021, Front. Chem. 9, 747972). The onsets would then be too high, and the index too low.", "The remaining notes are on the crystal's structure and ground state.", "At its size, the gap in r²SCAN+rVV10 is typically 20 to 40% too narrow, by our tests, and can be under half the real one."]}, "run_times": {"this_property": ["HSE06 single point with band energies, 2 runs (17 atoms, 16 k-points, bands at 4 k-points, spin-polarised): 83 s to 2.5 min each on 16 vCPUs (AMD EPYC).", "PBEsol+U single point, 2 runs (17 atoms, 8 k-points, spin-polarised): 22 to 46 s each on 4 vCPUs (Intel Xeon).", "PBEsol+U search for the lowest filling of the orbitals (17 atoms, 8 k-points, spin-polarised, light settings): 80 s on 4 vCPUs (Intel Xeon).", "r²SCAN+rVV10 single point with independent-particle optics (17 atoms, 96 k-points, 48-point k-mesh for the optics, 258 bands, k·p interpolation between the k-points, spin-polarised): 3.1 min on 16 vCPUs (AMD EPYC).", "r²SCAN+rVV10 single point with independent-particle optics (17 atoms, 96 k-points, 1 k-point for the optics, 104 empty bands, spin-polarised): 4.8 min on 16 vCPUs (AMD EPYC).", "Together these used 3.3 vCPU-hours."]}}